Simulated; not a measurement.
{"formula": "KCaAsO4·8H2O", "space_group": "Amm2", "property": "refractive index and optical absorption", "method": {"name": "r²SCAN+rVV10 by independent particles, moved to HSE06's gap, without excitons, local fields, phonons or spin–orbit coupling", "program": "dft", "known_error": "In our tests on 54 crystals with direct gaps over 1.2 eV, it missed the refractive index measured below the gap by 3% on average, while Abbe numbers were about a quarter too high, and absorption near the edge was often only half the measured."}, "notes": ["Local fields would lower the index and the absorption most for light polarised perpendicular to its layers. In our tests on four layered semiconductors, that index less the one within the layers was 0.2 to 0.6 too high, so a large birefringence may be half the real one, and a small one many times too small or of the wrong sign.", "The onsets share the error of HSE06's gap. In our tests on 19 crystals other than halides to which it gave over 6 eV, HSE06 missed the measured gap, mostly an edge of absorption, by 0.65 eV on average, and was usually too narrow.", "The remaining notes are on the crystal's structure and ground state.", "The gap in r²SCAN+rVV10 is typically 20 to 30% too narrow, by our tests."], "values": {"refractive_index_at_long_wavelengths": 1.51, "electronic_permittivity": 2.29, "refractive_index_at_589_nm": 1.52, "refractive_index_at_589_nm_by_polarisation": {"along a": 1.53, "along b": 1.52, "along c": 1.51}, "birefringence_at_long_wavelengths": 0.017, "birefringence_at_589_nm": 0.017, "abbe_number": 70, "onset_of_direct_absorption_at_1_per_μm_eV": 7.17, "onset_above_band_gap_eV": 0.8, "onset_of_direct_absorption_at_10_per_μm_eV": 7.46, "direct_absorption_at_589_nm_per_μm": 0, "efficiency_of_an_ideal_solar_cell_0.5_μm_thick_by_direct_absorption_percent": 0.0}, "structure": {"cell": {"a": 7.055, "b": 7.052, "c": 11.568}, "sites": [["K", "2a", 0, 0, -0.0012], ["Ca", "2a", 0, 0, 0.3077], ["H", "8f", 0.1111, 0.1477, 0.6587], ["H", "8f", 0.2709, 0.1506, 0.482], ["H", "8f", 0.3243, 0.2456, 0.8653], ["H", "8f", 0.3564, 0.1103, 0.2013], ["As", "2b", 0.5, 0, 0.6837], ["O", "4c", 0.2786, 0, 0.1811], ["O", "4c", 0.3005, 0, 0.6021], ["O", "4d", 0, 0.2225, 0.6812], ["O", "4e", 0.5, 0.2009, 0.7642], ["O", "8f", 0.2169, 0.2131, 0.4136]], "relaxed_in": "r²SCAN+rVV10", "starting_structure": "a calculated one from the Materials Project"}, "ground_state": {"method": "r²SCAN+rVV10", "program": "dft", "energy_above_hull_meV_per_atom": 0, "magnetic_order": "none"}, "notes_on_the_results": {"notes": ["Every transition is moved up by 1.33 eV, which makes the least direct gap 6.55 eV, as in HSE06. The band gap in HSE06 is 6.38 eV, and without phonons nothing is absorbed between the two.", "The transition across r²SCAN+rVV10's least direct gap, at Γ, is weak: its Kane energy 2|p|²/m is 0.03 eV, as a mean over polarisations (0.00 along a, 0.08 along b and 0.00 along c). The first transition at that point whose mean Kane energy is 1 eV or more lies 0.72 eV higher.", "Direct absorption that is under 1 per μm, but can still matter in a thick piece, begins at the least direct gap of 6.55 eV.", "Some polarisation reaches 1 per μm at 7.04 eV, and at 7.23 eV all of them do, a spread of 0.18 eV. By axis, it is first reached at 7.23 eV along a, 7.21 eV along b and 7.04 eV along c.", "Up to 14 eV, the mean ε₂, smoothed by 0.1 eV, has peaks of 1.5 at 8.4 eV, 1.6 at 10.4 eV, 2.2 at 11.9 eV and 2.0 at 13.3 eV."]}, "run_times": {"this_property": ["HSE06 single point with band energies (31 atoms, 3×3×3 k-mesh, bands at 6 k-points): 50 s on 16 vCPUs (Intel Xeon).", "r²SCAN+rVV10 single point with independent-particle optics (31 atoms, 60 k-points, 30-point k-mesh for the optics, 139 bands, k·p interpolation between the k-points): 1.7 min on 4 vCPUs (Intel Xeon).", "r²SCAN+rVV10 single point with independent-particle optics (31 atoms, 60 k-points, 1 k-point for the optics, 55 empty bands): 60 s on 4 vCPUs (Intel Xeon).", "Together these used 24 vCPU-minutes."]}}